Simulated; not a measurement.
{"formula": "Pt4AuZn", "space_group": "P4/mmm", "property": "plasma frequency and Fermi velocity", "method": {"name": "r²SCAN", "program": "The DFT code and BoltzTraP2 26.3.1", "known_error": "In our tests on 28 metals, its plasma frequencies missed the measured ones by 13% in the median and were mostly too high, most of all in the magnets Fe and FeSn, at 1.7 and 2.6 times the measured."}, "notes": ["BoltzTraP2 interpolated the bands from 546 irreducible k-points. The sums over the Fermi surface are at 300 K, without spin–orbit coupling. The plasma frequency is Drude's, unscreened. All electrons are taken to have one mean free path λ, which isn't calculated. Correlations that make electrons heavier are left out."], "structure": {"cell": {"a": 2.791, "c": 11.758}, "sites": [["Pt", "2g", 0, 0, 0.3488], ["Pt", "2h", 0.5, 0.5, 0.1779], ["Au", "1a", 0, 0, 0], ["Zn", "1d", 0.5, 0.5, 0.5]], "relaxed_in": "r²SCAN", "starting_structure": "a calculated one from the Alexandria database"}, "values": {"plasma_frequency_eV": 6.64, "rms_fermi_velocity_1e5_m_per_s": 6.68, "resistivity_times_mean_free_path_1e-16_ohm_m2": 8.1, "lowest_plasma_frequency_eV": 5.15, "highest_plasma_frequency_eV": 7.27, "resistivity_times_mean_free_path_along_best_axis_1e-16_ohm_m2": 6.73, "resistivity_times_mean_free_path_along_worst_axis_1e-16_ohm_m2": 13.6}, "ground_state": {"method": "r²SCAN", "program": "dft", "energy_above_hull_meV_per_atom": 65, "magnetic_order": "none"}, "notes_on_the_results": {"notes": ["The plasma frequency is 7.27 eV in the ab plane and 5.15 along c, with a root mean square of 6.64. On their own k-mesh, these sums have 0.58 states per eV and atom at the Fermi level.", "The resistivity times λ is 6.73 × 10⁻¹⁶ Ω m² in the ab plane and 13.6 along c, with a harmonic mean of 8.10."]}, "run_times": {"this_property": ["r²SCAN single point with band energies, 4 runs (6 atoms, 484 k-points): from 12 s (bands at 98 k-points) to 23 s (bands at 320 k-points) on 4 vCPUs (AMD EPYC), summing to 74 s.", "r²SCAN single point with band energies (6 atoms, 484 k-points, bands at 546 k-points): 9 s on 16 vCPUs (AMD EPYC).", "BoltzTraP2, band interpolation and Boltzmann transport, 3 runs (6 atoms): from 20 s (10 bands, 98 irreducible k-points) to 25 s (10 bands, 546 irreducible k-points) on 4 vCPUs (AMD EPYC), summing to 68 s.", "Together these used 12 vCPU-minutes."]}}